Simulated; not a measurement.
{"formula": "C22H26O6S", "space_group": "Amm2", "property": "Bader charges", "method": {"name": "r²SCAN+rVV10, with Bader's analysis of the density", "program": "our DFT code", "known_error": "In our tests on over 100 crystals, our DFT code's and VASP's mean charges of an element differed by 0.01 e in the median, and by about 0.3 e at most, in perchlorates, where our DFT code's match a calculation with all the electrons."}, "notes": ["Sites are numbered by element in the order of the structure's list, and are given only where an element's atoms differ by 0.05 e or more.", "A Bader charge is not an oxidation state: in a salt it's usually smaller, and in an alloy it also counts how the atoms share the space.", "Our own script averages the atoms' charges, and gives any maximum of the density on a bond between two like atoms of a non-metal or metalloid to those atoms.", "The remaining notes are on the crystal's structure and ground state.", "In a crystal of molecules, the gap in r²SCAN+rVV10 was typically 35 to 45% narrower than by G₀W₀ in our tests."], "caution": "The crystal's structure or ground state is in some doubt; see the notes after the results.", "structure": {"cell": {"a": 20.183, "b": 10.602, "c": 4.952}, "sites": [["C", "4c", 0.069, 0, -0.0256], ["C", "4c", 0.1764, 0, 0.3227], ["C", "4c", 0.2316, 0, 0.5], ["C", "4c", 0.2805, 0, 0.6408], ["C", "4c", 0.3413, 0, 0.8011], ["C", "8f", 0.0951, 0.1146, 0.0605], ["C", "8f", 0.1491, 0.1143, 0.2328], ["C", "8f", 0.3451, 0.1183, 0.9771], ["H", "4c", 0.4358, 0, 0.708], ["H", "8f", 0.0727, 0.2025, -0.0041], ["H", "8f", 0.1707, 0.2024, 0.3004], ["H", "8f", 0.3034, 0.1214, 0.1171], ["H", "8f", 0.3444, 0.2029, 0.8519], ["H", "8f", 0.3906, 0.1151, 0.0966], ["H", "8f", 0.4629, 0.1932, 0.6237], ["O", "4c", 0.3946, 0, 0.6071], ["O", "4d", 0, 0.1182, 0.6094], ["O", "4e", 0.5, 0.1738, 0.7394], ["S", "2a", 0, 0, 0.7547]], "relaxed_in": "r²SCAN+rVV10", "starting_structure": "a measured one from the Crystallography Open Database"}, "values": {"mean_charges_e": {"C": 0.0, "H": 0.18, "O": -1.23, "S": 2.66}, "charges_of_unlike_sites_e": {"C1": -0.21, "C2": 0.08, "C3": -0.21, "C4": -0.16, "C5": 0.63, "C6": 0.0, "C7": -0.01, "C8": -0.03, "H1": 0.59, "H2": 0.12, "H3": 0.07, "H4": 0.04, "H5": 0.02, "H6": 0.02, "H7": 0.59, "O1": -1.13, "O2": -1.38, "O3": -1.18}, "mean_basin_volumes_Å3": {"C": 10.8, "H": 5.8, "O": 18.0, "S": 7.0}}, "ground_state": {"method": "r²SCAN+rVV10", "program": "our DFT code", "energy_above_hull_meV_per_atom": 238, "magnetic_order": "none"}, "notes_on_the_results": {"notes": ["The basins leave out 5% of the cell, where the density is under 0.001 electrons per bohr³.", "The remaining notes are on the crystal's structure and ground state.", "The crystal's relaxation moved far from the starting structure."]}, "run_times": {"this_property": ["Our DFT code, r²SCAN+rVV10 single point with Bader charges (55 atoms, 96 k-points): 39 s on 16 vCPUs (AMD EPYC)."]}}